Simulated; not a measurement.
{"formula": "MgWO4", "space_group": "P2/c", "property": "point defect", "of": {"defect": "N on O's site", "site": ["O", "4g", 0.284, 0.3926, 0.0633]}, "method": {"name": "HSE06 supercell at one k-point, with the atoms held where r²SCAN left them after a search in PBEsol, and corrected for its size", "program": "VASP 6.6.1, with our DFT code for the band gap and the permittivities, and pydefect 0.10.1 for the correction", "known_error": "Only two deep acceptors' levels were checked, which were 0.06 and 0.13 eV deeper than measured."}, "notes": ["In such a compound of W, HSE06's gap may be too wide as well as too narrow, and the levels' depths err with it.", "The remaining notes are on the crystal's structure and ground state.", "In a wide-gap oxide of Ti, V, Nb, Ta, Mo or W, the gap in r²SCAN is typically 0 to 15% below the measured edge of absorption, by our tests."], "caution": "Some of these results are doubtful; see the notes after them.", "structure": {"cell": {"a": 4.685, "b": 5.687, "c": 4.923, "beta": 90.5}, "sites": [["Mg", "2e", 0, 0.1713, 0.25], ["W", "2f", 0.5, 0.6827, 0.25], ["O", "4g", 0.243, 0.1229, 0.5995], ["O", "4g", 0.284, 0.3926, 0.0633]], "relaxed_in": "r²SCAN", "starting_structure": "a measured one from the Crystallography Open Database"}, "values": {"host_band_gap_eV": 4.85, "stable_charges": [3, 1, 0, -1], "further_charges_may_be_stable": true, "transition_levels": [{"charges": "+3/+1", "above_valence_band_eV": 1.56, "below_conduction_band_eV": 3.29}, {"charges": "+1/0", "above_valence_band_eV": 1.76, "below_conduction_band_eV": 3.09}, {"charges": "0/-1", "above_valence_band_eV": 2.16, "below_conduction_band_eV": 2.69}]}, "ground_state": {"method": "r²SCAN", "program": "our DFT code", "energy_above_hull_meV_per_atom": 0, "magnetic_order": "none"}, "notes_on_the_results": {"notes": ["Charges from +3 to −1 were calculated, in a supercell of 96 atoms whose images lie 11.0 Å apart. There, at one mean-value k-point, away from Γ, VASP relaxed 16 defect structures with PBEsol, and then, with r²SCAN, the best at each charge that the defect held. A relaxation stops, often at its first step in the second functional, once it is predicted to gain under 4 meV more in the first or 8 meV in the second, and that gain is counted. One that runs out of steps may have up to 50 meV left. The size correction (after Kumagai and Oba) uses a static permittivity of 10.9 to 18.2 by axis. Of two sites it is on the one that is lowest at a charge of −1, by 0.06 eV in PBEsol. Its other charges were started only there, and on another site its levels may differ.", "VASP then ran HSE06 on six of the defect's structures and on the perfect cell, with the atoms held. Those are the states that were stable in r²SCAN or might become so, and the hybrid hasn't tested any other charge. The valence-band top is the perfect cell's highest level, moved by r²SCAN's step from its k-point to the true top, and the gap of 4.8 eV is HSE06's by our DFT code. These values leave out spin–orbit coupling, which narrows the ground state's gap by 0.02 eV.", "As the Fermi level rises through the gap, the defect's charge goes from +3 to +1, then 0, then −1. (+3/+1) lies 1.56 eV above the valence-band top and 3.29 eV below the conduction-band bottom. It takes more than one electron at once (negative U), and there the charge +2 lies 0.35 eV higher. (+1/0) lies 1.76 eV above the valence-band top and 3.09 eV below the conduction-band bottom. (0/−1) lies 2.16 eV above the valence-band top and 2.69 eV below the conduction-band bottom.", "Counting from the valence-band top, the study from r²SCAN's energies, in the same gap, has (+3/+1) at 1.47 eV; (+1/0) at 1.58 eV; (0/−1) at 2.22 eV.", "At a charge of −1, it has 2 W at 1.84 to 2.03 Å and 1 Mg at 2.08 Å, where O had 2 W at 1.90 to 2.14 Å and 1 Mg at 2.05 Å. At a charge of 0, with one unpaired electron and 66% of the atoms' spin on one N, it has 2 W at 1.98 to 2.14 Å and 1 Mg at 2.11 Å, where O had 2 W at 1.90 to 2.14 Å and 1 Mg at 2.05 Å. At a charge of +1, it has 1 O at 1.52 Å, 1 W at 2.07 Å and 1 Mg at 2.20 Å, where O had 2 W at 1.90 to 2.14 Å and 1 Mg at 2.05 Å (of which 1 W is now 2.10 Å away), and lies 0.6 Å off the site. At a charge of +3, it has 2 O at 1.42 to 1.45 Å, where O had 2 W at 1.90 to 2.14 Å and 1 Mg at 2.05 Å (of which 1 Mg is now 3.81 Å away and 2 W are now 2.14 to 2.35 Å away), and lies 1.6 Å off the site, and one W atom has moved 1.0 Å away from the defect's site.", "At a charge of +2, HSE06 leaves a force of 0.8 eV/Å, net of any in the perfect cell, on an atom of a localised state that misses being stable by 0.35 eV, so that state might gain up to some tenths of an eV by relaxing.", "No charge more positive than +3 was calculated, though it may reach one, so a level may be missing. Only the nearest neighbours are listed, so longer bonds may be left out.", "The remaining notes are on the crystal's structure and ground state.", "Only estimates put some other structures of this formula higher, so one may still be lower. They rest partly on a stored DFT result in our DFT code's r²SCAN, and partly on a structure that a learned potential relaxed, and DFT didn't."]}, "run_times": {"this_property": ["Our DFT code, r²SCAN single point (12 atoms, 72 k-points): 5 s on 4 vCPUs (AMD EPYC).", "Our DFT code, HSE06 single point with band energies (12 atoms, 48 k-points, bands at 4 k-points): 36 s on 16 vCPUs (AMD EPYC).", "Our DFT code, r²SCAN single point with band energies (12 atoms, 160 k-points, bands at 4 k-points): 8 s on 4 vCPUs (AMD EPYC).", "Our DFT code, r²SCAN DFPT Γ-point phonons, permittivity and Born charges with their ground state (12 atoms, 72 k-points, further k-points of its own for the field's response): 18 s on 16 vCPUs (AMD EPYC).", "pydefect, finite-size charge corrections, 28 runs: 2 to 4 s each on 4 vCPUs (AMD EPYC), summing to 69 s.", "Its runs, timed or not, include those on the perfect crystal, and the semilocal search for the defect's structures."]}}